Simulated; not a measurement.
{"step": "AlH2Cl* → AlHCl* + H*", "face": "Al₃Ti(110)", "about": "Part of a network of reactions for the thermal atomic layer deposition of Al3Ti on itself. The slab was cut from the crystal at rev-vdW-DF2's lattice (a = 3.833, c = 8.610 Å), and is 8.1 Å thick, with its lowest 57% of atoms held and Al outermost. In rev-vdW-DF2 it had the lowest surface energy of 23 endings of 9 low-index faces that aren't polar, each in its smallest cell, at chemical potentials midway between those of the film's equilibria with its two neighbouring solids. In rev-vdW-DF2's tests of this slab with Cl, CO and an adatom, a finer k-mesh than the energies' moved an energy of adsorption by up to 0.03 eV (1.9%), a wider cell (where the site was the same) by 0.007 eV (0.5%), and more held layers by 0.07 eV (4.5%), where the percentages are of those energies' mean size.", "method": "Plane-wave PAW DFT in our DFT code. rev-vdW-DF2 made the structures and vibrations, from starts that learned potentials proposed, and r²SCAN+rVV10, optB88-vdW and RPBE are single points on those structures. optB88-vdW is close kin to rev-vdW-DF2, so their agreement shows little, and RPBE has no dispersion, so it binds large fragments too weakly. A star marks what is adsorbed. Each fragment is alone in its cell on a clean face, where a film that grows is crowded and rough. Energies are electronic, with no zero-point energy unless they say so. The slab is Al66Ti18, with its lowest 48 atoms held, in a cell of 1.40 nm² by 25 Å, with a dipole correction. Its k-mesh is 2×2 shifted for structures and 3×3 shifted for energies, which are extrapolated from a Gaussian smearing of 0.2 eV. Each energy had a search for lower electronic states. rev-vdW-DF2's also tested for a magnet, and the other methods have spin only where it found one. Wavenumbers are with the slab held still, so by the reduced mass the stretch of a bond to one of its atoms is too low, by up to about half where that atom is much the lighter. Reactants and products are each at their lowest found, and apart, from runs that aren't among those timed here. Free molecules and solids were relaxed in rev-vdW-DF2 too, in cells and meshes of their own, and each method has one cutoff for them and the slab. Atoms count as bonded within 1.22 times the sum of their covalent radii plus 0.1 Å, and hollows of different stacking aren't told apart.", "search": "The learned potential PET-MAD began 18 scans and 40 guesses with the bonds half made, and refined the lowest, which it also tried at 24 other places. Another learned potential climbed from 32 copies of the lowest tops. DFT tried 5 of the lowest paths, and a lower one may exist. Moves between sites and conformers are taken to be faster than the step. One calculator jumped between all these structures, which is the likely cause of any warning on its trajectory's energy.", "known_errors": ["Against 15 barriers of small molecules on Ru, Rh, Ir and NiAl, derived from measurements (three are those of functionals that match molecular beams, one of them RPBE), the mean absolute error was 0.41 eV (46% of the mean size) in rev-vdW-DF2, 0.50 (55%) in r²SCAN+rVV10, 0.35 (39%) in optB88-vdW and 0.16 (18%) in RPBE. On average rev-vdW-DF2 put the 7 from the gas 0.56 eV (77%) too low, the 5 splittings on the surface 0.29 eV (31%) too low and the 3 recombinations 0.28 eV (22%) too high. In rev-vdW-DF2, 29 differences between them of over 0.2 eV (0.87 on average) were 58% off, and 86% had the right sign. So rev-vdW-DF2 missed our pass mark (0.2 eV and 25%, with differences under 50% off and 85% right in sign). RPBE met it. Trends between faces are barely tested. No measured case had a halogen, a precursor or a large ligand, or was on Mo or a silicide.", "In all 26 whole reactions that were checked against tabulated enthalpies (of metal halides, carbonyls and RuO₄), all four methods put the way from the gaseous precursor to the film too far uphill, by a mean 1.6 to 1.9 eV a molecule (47% to 57% of the mean size). Their spread doesn't show this error, and how it's shared among the steps is unknown.", "A random 162 steps were searched again on PET-MAD alone, about three times as hard and from another seed. In rev-vdW-DF2 its top was over 0.1 eV lower (about 14% of a typical barrier) in 24, and that much higher in 11. Only 10 of the lower ones were converged saddles that lead to the products, and those were at most 0.5 eV lower.", "As a test of the program alone, VASP made r²SCAN+rVV10 single points on the same structures for 1099 steps of smaller fragments without spin. Its barriers differed from our DFT code's by a mean 0.004 eV (0.6% of their mean size), and by at most 0.03."], "outcome": "The top is a saddle that was converged on DFT's forces, with a negative curvature along its mode. DFT relaxations from its two sides gave the structures before and after it. Those could stop at 0.05 eV/Å, so either may be a shelf and no true minimum.", "top_above_the_reactants_eV": {"r²SCAN+rVV10": 0.43, "optB88-vdW": 0.43}, "top_above_the_free_molecule_eV": {"rev-vdW-DF2": -1.49, "r²SCAN+rVV10": -1.71, "optB88-vdW": -1.41, "RPBE": -1.03, "range": "0.68 eV, 48% of their mean size (0.30 eV without RPBE)", "signs": "agree"}, "reaction_energy_eV": {"rev-vdW-DF2": 0.04, "r²SCAN+rVV10": 0.05, "optB88-vdW": 0.08, "RPBE": 0.1, "range": "0.06 eV, of values near zero (0.04 eV without RPBE)", "signs": "agree"}, "rates": {"about": "By transition-state theory, at kT/h over the highest in free energy of the top and the two sides, with no tunnelling, diffusion or count of equivalent paths. Where two fragments meet, a constant is per site, and is to be multiplied by both coverages. The adsorbate's atoms vibrate harmonically on a rigid slab, with imaginary modes and those under 50 cm⁻¹ raised to that, which understates the entropy of what is loosely bound.", "°C": [200, 300, 400], "forward": {"rev-vdW-DF2_zero_point_change_to_the_top_eV": -0.08, "rev-vdW-DF2_prefactor_over_the_top_at_300_°C_per_s": "1.7e+13", "log10_rate_constant_per_s": {"rev-vdW-DF2": [9.7, 10.4, 10.8], "r²SCAN+rVV10": [9.4, 10.1, 10.6], "optB88-vdW": [9.4, 10.1, 10.7], "RPBE": [9.7, 10.4, 10.9], "range": [0.3, 0.3, 0.3], "range_without_RPBE": [0.3, 0.3, 0.2]}}, "backward": {"rev-vdW-DF2_zero_point_change_to_the_top_eV": -0.05, "rev-vdW-DF2_prefactor_over_the_top_at_300_°C_per_s": "1.3e+13", "log10_rate_constant_per_s": {"rev-vdW-DF2": [9.7, 10.4, 10.8], "r²SCAN+rVV10": [9.6, 10.3, 10.7], "optB88-vdW": [9.9, 10.5, 11.0], "RPBE": [10.5, 11.0, 11.4], "range": [0.9, 0.7, 0.7], "range_without_RPBE": [0.3, 0.2, 0.3]}}, "from_the_gas": {"about": "Of an ideal gas that is trapped at every collision, and then either leaves or takes this step, on 15 sites a nm².", "collisions_per_site_and_s_at_10_Pa": [10000.0, 9100.0, 8400.0], "log10_chance_per_collision": {"rev-vdW-DF2": [0.0, 0.0, 0.0], "r²SCAN+rVV10": [0.0, 0.0, 0.0], "optB88-vdW": [0.0, 0.0, 0.0], "RPBE": [0.0, 0.0, 0.0], "range": [0.0, 0.0, 0.0], "range_without_RPBE": [0.0, 0.0, 0.0]}}}, "in_rev-vdW-DF2": {"apart": {"AlH2Cl*": "Al to 2 Al and 1 Ti; H to 1 Al (×2)", "AlHCl*": "Al to 4 Al and 1 Ti; H to 1 Al", "H*": "H to 2 Al and 1 Ti"}, "along_the_path": {"before": {"eV_against_the_top_on_the_structures_mesh": -0.38, "parting_Al1–H4_Å": 1.79, "bonded": "Al to 4 Al and 1 Ti; H to 1 Al (×2)"}, "top": {"eV_against_the_top_on_the_structures_mesh": 0.0, "parting_Al1–H4_Å": 2.69, "bonded": "Al to 4 Al and 1 Ti; H to 1 Al (×2)"}, "after": {"eV_against_the_top_on_the_structures_mesh": -0.09, "parting_Al1–H4_Å": 3.32, "bonded": "Al to 3 Al and 1 Ti; H to 1 Al; H to 2 Al"}}, "at_the_top": {"bonds_to_the_slab_Å": {"Al1–Al(s)": [2.63, 2.81, 2.94, 3.15], "Al1–Ti(s)": [2.63], "H3–Al(s)": [1.76], "H4–Al(s)": [1.7]}, "own_bonds_Å": {"Al1–Cl2": 2.14, "Al1–H3": 1.79}, "bader_charge_e": -1.39, "bader_charges_e": {"Al1": 1.02, "Cl2": -0.82, "H3": -0.85, "H4": -0.74}, "work_function_eV": {"clean": 4.3, "with_it": 4.73}, "d_band_centre_of_the_bonded_atoms_when_clean_eV": 1.23, "largest_move_of_a_slab_atom_Å": 0.14, "wavenumbers_cm-1": "485i 44 55 126 176 233 400 496 501 1088 1262 1422", "structure_Å": "Al1 0.00 0.00 1.29; Cl2 0.83 -0.45 3.21; H3 -1.12 1.34 1.72; H4 -1.96 -1.84 1.40; Ti(s) 0.34 -0.14 -1.32; Al(s) -1.04 -2.30 0.05; Al(s) 1.68 2.00 -0.04; Al(s) 1.71 -2.30 -0.03; Al(s) -1.12 2.07 0.11"}}, "notes": ["No barrier was sought between the gas and its adsorbed state."], "run_times": ["a search for a fragment's poses with the learned potential PET-MAD (88 atoms): 147 s on 16 vCPUs (AMD EPYC).", "a search for a step's saddles with the learned potential PET-MAD (88 atoms): 440 s on 16 vCPUs (AMD EPYC).", "rev-vdW-DF2 search for a saddle and its ends in our DFT code, with the learned potential PET-MAD choosing the steps, 2 runs (88 atoms): 297 to 1,275 s each on 16 vCPUs (Intel Xeon).", "rev-vdW-DF2 relaxation of a slab in our DFT code (84 atoms): 22 s on 16 vCPUs (AMD EPYC).", "rev-vdW-DF2 single point on a slab in our DFT code, with a search for lower electronic states, 3 runs (84 to 88 atoms): 16 to 228 s each on 16 vCPUs (AMD EPYC).", "r²SCAN+rVV10 single point on a slab in our DFT code, with a search for lower electronic states, 2 runs (84 to 88 atoms): 87 to 102 s each on 16 vCPUs (AMD EPYC).", "optB88-vdW single point on a slab in our DFT code, with a search for lower electronic states, 2 runs (84 to 88 atoms): 23 to 34 s each on 16 vCPUs (AMD EPYC).", "RPBE single point on a slab in our DFT code, with a search for lower electronic states, 2 runs (84 to 88 atoms): 21 to 34 s each on 16 vCPUs (AMD EPYC, Intel Xeon).", "searches for saddles and their ends with a learned potential, and not DFT (88 atoms): 23 s on one shared H100.", "rev-vdW-DF2 force constants of an adsorbate by finite differences in our DFT code (88 atoms): 815 s on 16 vCPUs (Intel Xeon)."]}